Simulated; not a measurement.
{"formula": "LiThBiS", "space_group": "P4/nmm", "property": "spin–orbit splittings at the band edges", "method": {"name": "r²SCAN with spin–orbit coupling", "program": "dft", "known_error": "In our tests on 11 semiconductors with no atom heavier than tellurium, r²SCAN's split-off energies were typically 5% under the measured ones (in Carrier and Wei, arXiv:cond-mat/0403409), while its gaps are usually too narrow, and its spin splittings have had only one test against measurement (Sakano et al., arXiv:1205.3005)."}, "notes": ["The bands, and so the gap, were made self-consistent with spin–orbit coupling, with no atom moved.", "The remaining notes are on the crystal's structure and ground state.", "Without spin–orbit coupling, the gap in r²SCAN of a compound of Pb, Bi or Po can be far wider than the real one, as it is in PbTe and Bi₂Te₃.", "With spin–orbit coupling a gap in r²SCAN is usually too narrow, so it needn't be nearer the real one than the gap without."], "values": {"r²SCAN_gap_without_the_coupling_eV": 0.42, "r²SCAN_gap_with_the_coupling_eV": 0.0}, "structure": {"origin_choice": 2, "cell": {"a": 4.481, "c": 9.955}, "sites": [["Li", "2a", 0.75, 0.25, 0], ["Th", "2c", 0.25, 0.25, 0.3289], ["Bi", "2c", 0.25, 0.25, 0.8172], ["S", "2b", 0.75, 0.25, 0.5]], "relaxed_in": "r²SCAN", "starting_structure": "a calculated one from the Alexandria database"}, "ground_state": {"method": "r²SCAN", "program": "dft", "energy_above_hull_meV_per_atom": 36, "magnetic_order": "none"}, "notes_on_the_results": {"notes": ["With the coupling any gap is under 0.05 eV in this functional, so there are no band edges to tell of."]}, "run_times": {"this_property": ["r²SCAN+SOC single point with band energies (8 atoms, 72 k-points, with a search for the band edges over many further k-points): 9 s on 16 vCPUs (Intel Xeon)."]}}